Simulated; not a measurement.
{"formula": "KLaMgS3", "space_group": "Pnma", "property": "spin–orbit splittings at the band edges", "method": {"name": "r²SCAN with spin–orbit coupling", "program": "dft", "known_error": "In our tests on 11 semiconductors with no atom heavier than tellurium, r²SCAN's split-off energies were typically 5% under the measured ones (in Carrier and Wei, arXiv:cond-mat/0403409), while its gaps are usually too narrow, and its spin splittings have had only one test against measurement (Sakano et al., arXiv:1205.3005)."}, "notes": ["The bands, and so the gap, were made self-consistent with spin–orbit coupling, with no atom moved.", "The crystal has an inversion, which with time reversal keeps every level twofold, so no band's spins are split.", "Coordinates of k are in the reciprocal axes of the conventional cell.", "The remaining notes are on the crystal's structure and ground state.", "The gap in r²SCAN+rVV10 is typically 20 to 30% too narrow, by our tests."], "structure": {"cell": {"a": 11.508, "b": 4.305, "c": 12.127}, "sites": [["K", "4c", 0.16, 0.25, 0.0041], ["La", "4c", 0.0185, 0.25, 0.6697], ["Mg", "4c", 0.2431, 0.25, 0.2887], ["S", "4c", 0.1115, 0.25, 0.4428], ["S", "4c", 0.2838, 0.25, 0.6981], ["S", "4c", 0.4478, 0.25, 0.3271]], "relaxed_in": "r²SCAN+rVV10", "starting_structure": "a calculated one from the Open Quantum Materials Database"}, "values": {"r²SCAN_gap_without_the_coupling_eV": 3.04, "r²SCAN_gap_with_the_coupling_eV": 3.04, "valence_top_at": "Γ", "conduction_bottom_at": "near k = (0, 0.25, 0)", "valence_spin_splitting_meV": 0, "valence_spin_splitting_coefficient_α_eV_Å": 0, "conduction_spin_splitting_meV": 0, "conduction_spin_splitting_coefficient_α_eV_Å": 0}, "ground_state": {"method": "r²SCAN+rVV10", "program": "dft", "energy_above_hull_meV_per_atom": 41, "magnetic_order": "none"}, "notes_on_the_results": {"notes": ["Without the coupling, neither edge is a threefold level that lies clear of the other bands, so no split-off energy is given."]}, "run_times": {"this_property": ["r²SCAN single point (24 atoms, 20 k-points): 19 s on 4 vCPUs (Intel Xeon).", "r²SCAN single point (24 atoms, 84 k-points): 24 s on 16 vCPUs (Intel Xeon).", "r²SCAN single point with band energies, 2 runs (24 atoms, 20 k-points): 25 s (bands at 17 k-points) and 37 s (bands at 55 k-points) on 16 vCPUs (Intel Xeon).", "r²SCAN single point with band energies (24 atoms, 20 k-points, bands at 6 k-points): 40 s on 4 vCPUs (Intel Xeon).", "r²SCAN+SOC single point with band energies (24 atoms, 20 k-points, with a search for the band edges over many further k-points): 49 s on 16 vCPUs (Intel Xeon).", "Together these used 40 vCPU-minutes."]}}